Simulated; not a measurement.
{"formula": "MnIn(BF4)F2", "space_group": "C2", "property": "band gap and magnetic moments under pressure", "method": {"name": "r²SCAN+U (U = 1.7 eV on Mn), from cells of slightly less and more volume with the shape and atoms relaxed, at 0 K", "program": "dft", "known_error": "In our tests of r²SCAN on nine mostly stiff crystals without moments, the gap's dE/d ln V was on average 1.0 eV from the measured one and its dE/dP 7 meV per GPa, though a soft crystal's error per GPa can be many times that, and those tests say nothing of a magnet's slopes."}, "notes": ["The remaining notes are on the crystal's structure and ground state.", "In our tests on five chlorides and bromides, the gap in r²SCAN with a U was up to 1.5 eV too narrow. We have tested no fluoride, whose gap may be several eV too narrow.", "r²SCAN+U can choose the wrong magnetic order, or give one to a crystal that really has none."], "caution": "Some of these results are doubtful; see the notes after them.", "structure": {"cell": {"a": 5.193, "b": 9.758, "c": 6.492, "beta": 103.93}, "sites": [["Mn", "2a", 0, 0, 0], ["In", "2b", 0, 0.6518, 0.5], ["B", "2a", 0, 0.3004, 0], ["F", "4c", 0.1141, 0.214, 0.8731], ["F", "4c", 0.1992, 0.3829, 0.1244], ["F", "4c", 0.2428, 0.4958, 0.7261]], "relaxed_in": "r²SCAN+U (U = 1.7 eV on Mn)", "starting_structure": "a calculated one from the Alexandria database"}, "values": {"gap_slope_with_pressure_meV_per_GPa": -494, "gap_slope_with_log_volume_eV": 2.94, "least_direct_gap_slope_with_log_volume_eV": -3.94, "log_moment_slope_with_log_volume": 0.0, "hydrostatic_bulk_modulus_GPa": 6.0}, "ground_state": {"method": "r²SCAN+U", "program": "dft", "energy_above_hull_meV_per_atom": 120, "band_gap_eV": 3.67, "magnetic_order": "ferromagnetic", "kind_of_order_is_decided_in_this_method": false}, "notes_on_the_results": {"notes": ["With 2% less and more volume (steps of 0.02 in ln V), and the shape and atoms relaxed, in the same magnetic order, the pressure changes by +0.11 and −0.12 GPa, which is a bulk modulus of 6.0 GPa. Each 1% of volume changes a by −0.40%, b by 0.54% and c by 1.05%, and the angles too.", "The r²SCAN+U gap changes by −59 meV when squeezed and by +58 meV when stretched, so dE/d ln V is 2.94 eV and dE/dP is −493.5 meV per GPa.", "The least direct gap changes by +77 meV when squeezed and by −80 meV when stretched, so its dE/d ln V is −3.94 eV and its dE/dP is 661.6 meV per GPa.", "The integral of the spin density's size, which is 0.56 μB per atom, changes by 0.00% when squeezed and by 0.00% when stretched, so d ln m/d ln V is 0.00. The net moment doesn't change.", "Its elastic constants didn't settle whether the structure is mechanically stable, and these results are for it with its symmetry kept.", "The remaining notes are on the crystal's structure and ground state.", "The magnetic order is undecided, since the lowest states are too close to rank with confidence.", "The gap depends on the order: in r²SCAN+U and on the same k-points, another state, with opposed spins and no net moment, has a gap that is 0.08 eV wider."]}, "run_times": {"this_property": ["r²SCAN+U relaxation in a fixed cell, 9 runs (9 atoms, 245 k-points, spin-polarised): from 13 s (1 step) to 52 s (3 steps) on 16 vCPUs, summing to 4.3 min.", "r²SCAN+U single point with band energies, 3 runs (9 atoms, 245 k-points, bands at 70 k-points, spin-polarised): 11 to 18 s each on 16 vCPUs, summing to 41 s.", "Together these used 79 vCPU-minutes."]}}